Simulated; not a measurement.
{"formula": "Ti2Ga3", "space_group": "P4/m", "property": "optical response and colour of a metal", "method": {"name": "r²SCAN", "program": "dft", "known_error": "In our tests on 21 metals, its reflectance near 633 nm missed the measured one by 4 percentage points in the median, but by 19 to 28 in copper, TiN and AuAl₂, and in an earlier test by 38 in VN."}, "notes": ["The spectrum is that of independent particles, without local fields or spin–orbit coupling. The free electrons' damping isn't calculated, but taken as 0.1 eV. The transitions between bands are smeared by 0.1 eV, and their lifetimes, which would smooth peaks and dips, are left out.", "A reflectance is a flat surface's at normal incidence, and the colour is that of its mirror reflection in daylight. They and ε are means over polarisations. The film is free-standing and has that mean ε, and the sunlight is AM1.5G. The sphere is far smaller than the wavelength, and a value for a range is a mean over photon energy.", "The lowest plasmon is taken as the first energy at which ε₁ rises through zero with an ε₂ under 2, or under 5 if that zero is sharp. The strongest peak of energy loss can lie far higher. Over 8 eV ε₁ often grazes zero, so the plasmon can be many eV wide, and another zero could have counted. Its energy hasn't been tested against measurement."], "caution": "The crystal's structure or ground state is in some doubt; see the notes after the results.", "values": {"unscreened_plasma_energy_of_free_electrons_eV": 3.61, "least_unscreened_plasma_energy_over_polarisations_eV": 2.92, "polarisation_of_plasmon_and_onset": "across c", "lowest_plasmon_eV": 16.14, "interband_onset_eV": null, "reflectance_percent": {"450 nm": 50, "550 nm": 49, "633 nm": 51, "650 nm": 52}, "permittivity_at_633_nm": {"ε1": 3.8, "ε2": 20}, "interband_ε2": {"0.5 eV": 54, "0.75 eV": 34, "1 eV": 28, "1.25 eV": 28, "1.5 eV": 24, "2 eV": 20, "3 eV": 16, "5 eV": 17}, "colour_CIELAB": {"L*": 76, "a*": 2, "b*": 0, "C*": 2}, "sunlight_absorbed_by_an_opaque_piece_percent": 46, "daylight_through_a_10_nm_film_percent": 23, "width_of_hyperbolic_range_eV": 0.0, "absorption_of_a_small_sphere_in_water_um2_per_um3": {"400 to 700 nm": 13, "700 to 1350 nm": 5.1}, "mean_interband_ε2_from_800_to_2500_nm": 31}, "structure": {"cell": {"a": 6.238, "c": 3.978}, "sites": [["Ti", "4j", 0.1962, 0.3728, 0], ["Ga", "1a", 0, 0, 0], ["Ga", "1d", 0.5, 0.5, 0.5], ["Ga", "4k", 0.1041, 0.6826, 0.5]], "relaxed_in": "r²SCAN", "starting_structure": "a measured one from the Crystallography Open Database"}, "ground_state": {"method": "r²SCAN", "program": "dft", "energy_above_hull_meV_per_atom": 0, "magnetic_order": "none"}, "notes_on_the_results": {"notes": ["The free electrons' plasma energy is 3.61 eV (3.9 across c and 2.9 along c). The plasmon is given for light polarised across c, where the crystal conducts best. That polarisation's ε₁ first rises through zero at 1.01 eV, but with an ε₂ of 28 that is too damped to count as a plasmon. The lowest zero that is sharp, or has little loss, is the plasmon at 16.14 eV.", "Up to 8 eV, the mean ε₂ of the transitions between bands has a local peak of 19 at 5.2 eV. For light polarised across c, the ε₂ of the transitions between bands is already over 1 at 0.3 eV, the lowest energy that is looked at, so no onset is given. A clear window, in which it stays under 1 just above the plasmon, is looked for only where the plasmon lies under 5 eV.", "At 633 nm, depending on the polarisation, it reflects 52% across c and 49% along c, a contrast of 3 points.", "The absorption of a small sphere of it in water has no strong, clear peak between 0.5 and 5 eV, but rises to 31 μm² per μm³ by 5 eV. The sphere's plasmon needs ε₁ near −3.5 and a small ε₂.", "From 0.44 eV to 1.00 eV, ε₁ is negative for one polarisation and positive for another, and that is the widest of several such stretches. But to count as hyperbolic it has to be larger in size than ε₂ in both, and no such range is 0.05 eV wide. Within that stretch it comes nearest at 0.88 eV, where ε is −4.7 + 31i across c and 5.3 + 35i along c.", "The remaining notes are on the crystal's structure and ground state.", "Learned potentials relaxed some other structures of this formula and put them higher, and DFT didn't calculate them, so one may still be lower."]}, "run_times": {"this_property": ["r²SCAN single point with independent-particle optics (10 atoms, 400 k-points, 68 empty bands): 37 min on 4 vCPUs (AMD EPYC)."]}}